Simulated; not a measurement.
{"formula": "Sr3Ca5", "space_group": "P4mm", "property": "Bader charges", "method": {"name": "r²SCAN, with Bader's analysis of the density", "program": "our DFT code", "known_error": "In our tests on over 100 crystals, our DFT code's and VASP's mean charges of an element differed by 0.01 e in the median, and by about 0.3 e at most, in perchlorates, where our DFT code's match a calculation with all the electrons."}, "notes": ["Sites are numbered by element in the order of the structure's list, and are given only where an element's atoms differ by 0.05 e or more.", "A Bader charge is not an oxidation state: in a salt it's usually smaller, and in an alloy it also counts how the atoms share the space.", "Our own script averages the atoms' charges, and gives any maximum of the density on a bond between two like atoms of a non-metal or metalloid to those atoms.", "Electrons between the atoms, as in an electride, count as an atom's unless the density has a maximum there."], "caution": "The crystal's structure or ground state is in some doubt; see the notes after the results.", "values": {"mean_charges_e": {"Sr": 0.7, "Ca": -0.42}, "charges_of_unlike_sites_e": {"Sr1": 0.74, "Sr2": 0.68, "Ca1": -0.46, "Ca2": -0.36, "Ca3": -0.68, "Ca4": -0.3}, "mean_basin_volumes_Å3": {"Sr": 37.5, "Ca": 54.2}}, "structure": {"cell": {"a": 5.807, "c": 11.373}, "sites": [["Sr", "1a", 0, 0, 0], ["Sr", "2c", 0.5, 0, 0.2702], ["Ca", "1a", 0, 0, 0.5265], ["Ca", "1b", 0.5, 0.5, 0.5272], ["Ca", "1b", 0.5, 0.5, 0.998], ["Ca", "2c", 0.5, 0, 0.7558]], "relaxed_in": "r²SCAN", "starting_structure": "a calculated one from the Alexandria database"}, "ground_state": {"method": "r²SCAN", "program": "our DFT code", "energy_above_hull_meV_per_atom": 22, "magnetic_order": "ferromagnetic", "kind_of_order_is_decided_in_this_method": false}, "notes_on_the_results": {"notes": ["The remaining notes are on the crystal's structure and ground state.", "The magnetic order is undecided, since the lowest states are too close to rank with confidence. DFT often gives a metal weak moments that the real one lacks, so this one's may not be real."]}, "run_times": {"this_property": ["Our DFT code, r²SCAN single point with Bader charges (8 atoms, 216 k-points, spin-polarised): 2.6 min on 4 vCPUs (AMD EPYC)."]}}